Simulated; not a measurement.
{"formula": "Sr4Zr3TiO12", "space_group": "P-1", "property": "phonon spectrum", "method": {"name": "harmonic phonons by finite displacements in r²SCAN", "program": "The DFT code for the forces and phonopy 4.13 for the interpolation, with our own scripts for the force constants and sums", "known_error": "In our tests of r²SCAN on insulators without moments, the highest optical frequency at Γ, without any longitudinal shift, was typically 1.3% from the measured one (91 crystals) and the entropy at 298 K 1.2% (62), with nine in ten within about 6 and 4%, but one soft polar mode was 30% too low."}, "notes": ["The force constants are from frozen waves at 8 distinct wavevectors, on a superlattice that is at least 11 Å across.", "The LO–TO splitting is from Born charges and ε∞ found by perturbation theory with r²SCAN.", "The sums over the modes are given whether or not the crystal survives to each temperature, and leave out anharmonicity and thermal expansion.", "An instability between the calculated wavevectors could be missed, as could a weak one to a uniform strain.", "The Debye temperature is that of a Debye spectrum with the same mean frequency, and can lie far from the usual one, which rests on the sound waves.", "The dispersion's lines are in the reciprocal axes of the conventional cell, and run from Γ up to the wave that doubles the primitive cell. A point with * is interpolated, which is least sure for the lowest branches, and can make a real mode imaginary. At ζ = 0 the longitudinal modes have their shift for that direction.", "Wavevectors q are in the reciprocal axes of the conventional cell.", "The remaining notes are on the crystal's structure and ground state.", "In a wide-gap oxide of Ti, V, Nb, Ta, Mo or W, the gap in r²SCAN is typically 0 to 15% below the measured edge of absorption, by our tests."], "structure": {"cell": {"a": 5.736, "b": 5.742, "c": 8.138, "alpha": 89.94, "beta": 89.97, "gamma": 89.94}, "sites": [["Sr", "2i", 0.0022, 0.4805, 0.7416], ["Sr", "2i", 0.4975, 0.9778, 0.7421], ["Zr", "1a", 0, 0, 0], ["Zr", "1b", 0, 0, 0.5], ["Zr", "1e", 0.5, 0.5, 0], ["Ti", "1h", 0.5, 0.5, 0.5], ["O", "2i", 0.0636, 0.9849, 0.2511], ["O", "2i", 0.2023, 0.7017, 0.9663], ["O", "2i", 0.2417, 0.7264, 0.5309], ["O", "2i", 0.2735, 0.241, 0.5287], ["O", "2i", 0.2985, 0.2022, 0.9694], ["O", "2i", 0.4424, 0.4916, 0.2592]], "relaxed_in": "r²SCAN", "starting_structure": "a calculated one from the Materials Project"}, "values": {"has_imaginary_modes": false, "highest_frequency_cm-1": 812, "optical_frequencies_at_gamma_cm-1": [52, 73, 82, 90, 96, 102, 107, 114, 116, 117, 129, 134, 139, 141, 152, 152, 161, 167, 174, 175, 187, 197, 211, 212, 233, 243, 252, 254, 271, 273, 283, 295, 307, 320, 331, 336, 342, 343, 392, 397, 405, 416, 418, 435, 448, 472, 484, 488, 491, 509, 518, 523, 543, 575, 728, 766, 811], "frequencies_at_zone_boundary_cm-1": {"q = (0, 0, 1/2)": [60, 63, 72, 74, 89, 99, 99, 102, 115, 117, 125, 126, 127, 135, 143, 149, 154, 155, 155, 166, 175, 176, 183, 194, 206, 220, 232, 239, 243, 251, 263, 275, 275, 282, 297, 306, 324, 331, 337, 343, 393, 394, 407, 409, 432, 435, 436, 467, 478, 488, 489, 490, 508, 510, 521, 574, 726, 737, 780, 804], "q = (0, 1/2, 0)": [60, 79, 80, 85, 88, 92, 102, 106, 107, 110, 121, 121, 128, 147, 161, 167, 168, 170, 179, 185, 185, 192, 198, 227, 232, 241, 244, 252, 262, 264, 277, 284, 287, 299, 301, 308, 313, 318, 343, 344, 374, 375, 380, 393, 434, 435, 446, 461, 467, 473, 481, 504, 541, 548, 548, 552, 735, 745, 758, 802], "q = (1/2, 0, 0)": [63, 73, 77, 86, 88, 89, 96, 99, 107, 107, 119, 122, 130, 132, 139, 157, 162, 171, 175, 182, 190, 201, 203, 206, 214, 235, 240, 249, 253, 264, 270, 280, 282, 296, 308, 321, 327, 334, 341, 345, 355, 371, 382, 383, 440, 447, 456, 464, 469, 480, 484, 495, 541, 541, 544, 555, 736, 747, 758, 802], "q = (1/2, 1/2, 0)": [65, 68, 73, 76, 80, 92, 102, 104, 110, 113, 115, 126, 130, 134, 134, 134, 136, 138, 159, 173, 181, 188, 199, 215, 223, 235, 245, 246, 262, 262, 266, 273, 286, 295, 302, 308, 323, 331, 337, 344, 383, 389, 396, 407, 436, 443, 444, 446, 458, 490, 490, 496, 502, 507, 542, 565, 722, 725, 756, 798], "q = (0, 1/2, 1/2)": [69, 73, 80, 80, 87, 92, 96, 102, 108, 113, 114, 123, 144, 148, 160, 172, 174, 181, 188, 201, 208, 217, 223, 232, 235, 238, 246, 250, 259, 260, 275, 277, 280, 291, 292, 304, 336, 342, 352, 356, 360, 365, 366, 381, 426, 438, 444, 458, 463, 475, 488, 506, 544, 547, 548, 563, 736, 762, 773, 788], "q = (1/2, 0, 1/2)": [73, 77, 80, 82, 83, 90, 93, 98, 102, 109, 110, 113, 131, 140, 159, 164, 176, 179, 185, 191, 201, 203, 223, 225, 226, 232, 239, 256, 259, 261, 275, 285, 291, 297, 305, 310, 313, 334, 340, 354, 359, 366, 367, 376, 444, 449, 455, 460, 470, 471, 488, 498, 540, 542, 547, 565, 737, 763, 774, 788], "q = (1/2, 1/2, 1/2)": [79, 80, 83, 83, 94, 97, 98, 106, 109, 110, 115, 115, 127, 131, 139, 141, 169, 170, 173, 185, 188, 201, 214, 217, 238, 243, 251, 254, 256, 258, 273, 281, 298, 304, 306, 310, 316, 336, 341, 361, 366, 371, 372, 375, 440, 448, 455, 459, 465, 481, 491, 496, 500, 502, 550, 576, 731, 754, 757, 779]}, "dispersion_cm-1": {"(ζ, 0, 0)": {"ζ = 0": [0, 0, 0, 53, 73, 88, 90, 96, 103, 107, 114, 117, 127, 129, 134, 139, 141, 152, 152, 161, 167, 175, 186, 197, 210, 212, 233, 243, 246, 253, 271, 273, 280, 295, 305, 320, 326, 331, 337, 342, 392, 397, 398, 416, 418, 432, 448, 450, 472, 487, 488, 492, 509, 518, 543, 575, 723, 728, 766, 811], "ζ = 1/4*": [47, 51, 72, 79, 85, 91, 96, 99, 106, 109, 114, 117, 122, 131, 145, 146, 150, 153, 156, 162, 186, 190, 197, 210, 216, 217, 238, 244, 247, 250, 272, 282, 288, 303, 305, 318, 324, 329, 334, 343, 372, 377, 389, 411, 428, 438, 448, 468, 469, 480, 486, 493, 517, 538, 543, 566, 727, 738, 761, 809], "ζ = 1/2": [63, 73, 77, 86, 88, 89, 96, 99, 107, 107, 119, 122, 130, 132, 139, 157, 162, 171, 175, 182, 190, 201, 203, 206, 214, 235, 240, 249, 253, 264, 270, 280, 282, 296, 308, 321, 327, 334, 341, 345, 355, 371, 382, 383, 440, 447, 456, 464, 469, 480, 484, 495, 541, 541, 544, 555, 736, 747, 758, 802]}, "(0, ζ, 0)": {"ζ = 0": [0, 0, 0, 63, 73, 82, 90, 99, 103, 107, 114, 116, 129, 129, 134, 141, 150, 152, 158, 161, 167, 174, 187, 195, 206, 212, 231, 243, 247, 253, 269, 273, 281, 295, 307, 320, 331, 336, 338, 343, 375, 397, 405, 416, 418, 423, 440, 448, 474, 486, 488, 492, 518, 523, 543, 575, 719, 728, 766, 811], "ζ = 1/4*": [48, 54, 69, 73, 90, 97, 98, 102, 107, 110, 115, 118, 125, 136, 143, 148, 155, 162, 169, 171, 179, 197, 202, 204, 211, 220, 236, 254, 257, 261, 269, 281, 282, 294, 298, 315, 324, 330, 340, 353, 360, 384, 401, 409, 419, 428, 441, 460, 473, 477, 482, 500, 527, 536, 542, 568, 725, 737, 761, 809], "ζ = 1/2": [60, 79, 80, 85, 88, 92, 102, 106, 107, 110, 121, 121, 128, 147, 161, 167, 168, 170, 179, 185, 185, 192, 198, 227, 232, 241, 244, 252, 262, 264, 277, 284, 287, 299, 301, 308, 313, 318, 343, 344, 374, 375, 380, 393, 434, 435, 446, 461, 467, 473, 481, 504, 541, 548, 548, 552, 735, 745, 758, 802]}, "(0, 0, ζ)": {"ζ = 0": [0, 0, 0, 73, 81, 88, 90, 101, 107, 114, 115, 116, 129, 129, 138, 141, 150, 152, 154, 161, 167, 175, 176, 192, 207, 212, 233, 243, 251, 254, 271, 273, 281, 295, 307, 320, 324, 331, 339, 343, 392, 397, 405, 416, 418, 420, 448, 453, 472, 484, 488, 493, 509, 518, 523, 575, 728, 731, 766, 811], "ζ = 1/4*": [39, 41, 70, 74, 83, 92, 95, 98, 107, 111, 115, 121, 131, 139, 143, 147, 150, 154, 157, 167, 169, 176, 184, 191, 203, 207, 234, 237, 246, 257, 264, 271, 282, 289, 311, 315, 324, 329, 337, 340, 392, 396, 405, 413, 422, 427, 444, 468, 472, 481, 488, 492, 508, 515, 522, 575, 726, 735, 772, 809], "ζ = 1/2": [60, 63, 72, 74, 89, 99, 99, 102, 115, 117, 125, 126, 127, 135, 143, 149, 154, 155, 155, 166, 175, 176, 183, 194, 206, 220, 232, 239, 243, 251, 263, 275, 275, 282, 297, 306, 324, 331, 337, 343, 393, 394, 407, 409, 432, 435, 436, 467, 478, 488, 489, 490, 508, 510, 521, 574, 726, 737, 780, 804]}}, "density_of_states": {"bin_width_cm-1": 50, "percent_of_modes": [0, 11, 13, 12, 10, 10, 10, 6, 5, 9, 5, 2, 0, 0, 3, 3, 1]}, "mean_frequency_cm-1": 303, "mean_frequency_by_element_cm-1": {"Sr": 125, "Zr": 233, "Ti": 289, "O": 380}, "debye_temperature_of_the_mean_frequency_K": 580, "widest_gap_cm-1": 143, "branch_groups": [{"branches": 56, "range_cm-1": [0, 576], "kinetic_energy_percent": {"O": 57, "Sr": 21, "Zr": 16}}, {"branches": 4, "range_cm-1": [719, 812], "kinetic_energy_percent": {"O": 96}}], "zero_point_energy_meV_per_atom": 56.3, "vibrational_free_energy_meV_per_atom": {"50 K": 56, "100 K": 54, "200 K": 42, "298 K": 22, "600 K": -77, "1000 K": -265}, "vibrational_entropy_J_per_K_mol_atoms": {"50 K": 1.8, "100 K": 6.4, "200 K": 15.7, "298 K": 23.2, "600 K": 38.7, "1000 K": 51.0}, "isochoric_heat_capacity_J_per_K_mol_atoms": {"50 K": 4.0, "100 K": 9.8, "200 K": 17.0, "298 K": 20.4, "600 K": 23.6, "1000 K": 24.4}, "isochoric_specific_heat_at_298_K_J_per_g_K": 0.471, "mean_on_site_force_constant_N_per_m": {"Sr": 103, "Zr": 365, "Ti": 286, "O": 168}, "rms_displacement_along_one_axis_at_298_K_Å": {"Sr": 0.092, "Zr": 0.06, "Ti": 0.073, "O": 0.094}, "rms_displacement_along_one_axis_at_0_K_Å": {"Sr": 0.043, "Zr": 0.032, "Ti": 0.041, "O": 0.061}, "rms_displacement_by_axis_at_298_K_Å": {"Sr": {"a": 0.089, "b": 0.097, "c": 0.09}, "Zr": {"a": 0.059, "b": 0.059, "c": 0.063}, "Ti": {"a": 0.069, "b": 0.068, "c": 0.082}, "O": {"a": 0.089, "b": 0.097, "c": 0.096}}}, "ground_state": {"method": "r²SCAN", "program": "dft", "energy_above_hull_meV_per_atom": 14, "magnetic_order": "none"}, "notes_on_the_results": {"notes": ["The optical frequencies at Γ are without the shift of the longitudinal modes, which takes none above the highest.", "The zone's boundary is listed only where a wave doubles the cell. The softest mode there has 63% of its kinetic energy on Sr, 19% on Zr and 18% on O, and moves the atoms mostly along b."]}, "run_times": {"this_property": ["r²SCAN single point, 289 runs: from 6 s (20 atoms, 64 k-points) to 32 s (40 atoms, 32 k-points) on 16 vCPUs, summing to 96 min.", "r²SCAN DFPT permittivity and Born charges with their ground state (20 atoms, 36 k-points, further k-points of its own for the field's response): 29 s on 16 vCPUs (AMD EPYC).", "phonopy, phonon spectrum and thermal properties from given force constants (20 atoms): 8 s on 4 vCPUs (AMD EPYC).", "phonopy, phonon density of states from given force constants (20 atoms): 4 s on 4 vCPUs (AMD EPYC).", "phonopy, phonon dispersion from given force constants (20 atoms): 2 s on 4 vCPUs (AMD EPYC).", "Together these used 26 vCPU-hours."]}}